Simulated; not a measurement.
{"formula": "BaCaZnSe3", "space_group": "Cmcm", "property": "refractive index and optical absorption", "method": {"name": "r²SCAN+rVV10 by independent particles, moved to HSE06's gap, without excitons, local fields, phonons or spin–orbit coupling", "program": "dft", "known_error": "In our tests on 54 crystals with direct gaps over 1.2 eV, it missed the refractive index measured below the gap by 3% on average, while Abbe numbers were about a quarter too high, and absorption near the edge was often only half the measured."}, "notes": ["The onsets share the error of HSE06's gap. In our tests on 150 semiconductors to which it gave 1 to 4 eV, HSE06 missed the measured gap by 0.3 eV on average, and was up to about 1 eV too narrow in ionic ones.", "Coordinates of k are in the reciprocal axes of the conventional cell.", "The remaining notes are on the crystal's structure and ground state.", "The gap in r²SCAN+rVV10 is typically 20 to 30% too narrow, by our tests."], "caution": "Some of these results are doubtful; see the notes after them.", "values": {"refractive_index_at_long_wavelengths": 2.35, "electronic_permittivity": 5.52, "refractive_index_at_589_nm": 2.48, "refractive_index_at_589_nm_by_polarisation": {"along a": 2.49, "along b": 2.47, "along c": 2.48}, "birefringence_at_long_wavelengths": 0.021, "birefringence_at_589_nm": 0.026, "abbe_number": 13, "onset_of_direct_absorption_at_1_per_μm_eV": 3.09, "onset_above_band_gap_eV": 0.4, "onset_of_direct_absorption_at_10_per_μm_eV": 4.09, "direct_absorption_at_589_nm_per_μm": 0, "efficiency_of_an_ideal_solar_cell_0.5_μm_thick_by_direct_absorption_percent": 3.5}, "structure": {"cell": {"a": 4.223, "b": 14.039, "c": 10.925}, "sites": [["Ba", "4c", 0, 0.2533, 0.25], ["Ca", "4a", 0, 0, 0], ["Zn", "4c", 0, 0.5368, 0.25], ["Se", "4c", 0, 0.9331, 0.25], ["Se", "8f", 0, 0.3629, 0.5689]], "relaxed_in": "r²SCAN+rVV10", "starting_structure": "a calculated one from the Open Quantum Materials Database"}, "ground_state": {"method": "r²SCAN+rVV10", "program": "dft", "energy_above_hull_meV_per_atom": 16, "magnetic_order": "none"}, "notes_on_the_results": {"notes": ["Every transition is moved up by 0.49 eV, which makes the least direct gap 2.89 eV, as in HSE06. The band gap in HSE06 is 2.69 eV, and without phonons nothing is absorbed between the two.", "The transition across r²SCAN+rVV10's least direct gap, at the zone-boundary point k = (0, 1, 0), is weak: its Kane energy 2|p|²/m is 0.27 eV, as a mean over polarisations (0.00 along a, 0.00 along b and 0.82 along c). The first transition at that point whose mean Kane energy is 1 eV or more lies 1.00 eV higher.", "Some polarisation reaches 1 per μm at 3.04 eV, and at 3.20 eV all of them do, a spread of 0.16 eV. By axis, it is first reached at 3.07 eV along a, 3.20 eV along b and 3.04 eV along c.", "Up to 10 eV, the mean ε₂, smoothed by 0.1 eV, has a peak of 11 at 5.4 eV.", "Sunlight (AM1.5G) offers 4.1 mA/cm² above the band gap of 2.69 eV, of which a film 500 nm thick on a mirror, with no reflection at its front, absorbs 1.6 by direct transitions. With only the radiative loss of a perfect absorber with that gap, a film's efficiency would be 3.5%.", "Spin–orbit coupling, which is left out, narrows the least direct gap by 0.05 eV, and may move the onsets by as much."]}, "run_times": {"this_property": ["HSE06 single point (12 atoms, 48 k-points): 37 s on 16 vCPUs (AMD EPYC).", "r²SCAN+rVV10 single point with independent-particle optics, 2 runs (12 atoms, 81 k-points): 40 s (1 k-point for the optics, 42 empty bands) and 12 min (79 empty bands, k·p interpolation between the k-points) on 4 vCPUs (AMD EPYC).", "Together these used 60 vCPU-minutes."]}}